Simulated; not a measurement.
{"formula": "Er3CuSnS7", "space_group": "P6_3", "property": "point defect", "of": {"defect": "Mg on Cu's site"}, "method": {"name": "HSE06 supercell at one k-point, with the atoms held where r²SCAN left them after a search in PBEsol, and corrected for its size", "program": "VASP 6.6.1, with our DFT code for the band gap and the permittivities, and pydefect 0.10.1 for the correction"}, "notes": ["Charges from +1 to −1 were calculated, in a supercell of 48 atoms whose images lie 9.6 Å apart. There, at one mean-value k-point, away from Γ, VASP relaxed ten defect structures with PBEsol, and then, with r²SCAN, the best at each charge that the defect held. A relaxation stops, often at its first step in the second functional, once it is predicted to gain under 4 meV more in the first or 8 meV in the second, and that gain is counted. One that runs out of steps may have up to 50 meV left. The size correction (after Kumagai and Oba) uses a static permittivity of 14.8 to 16.1 by axis.", "This Mg has its usual valence at a charge of +1, so at −1 the last electrons may be trapped on the host's atoms beside it, or lie in its own 3s shell. Only the nearest neighbours are listed, so longer bonds may be left out.", "The remaining notes are on the crystal's structure and ground state.", "Er is calculated as trivalent, with its 4f electrons held in the core, so their moment and levels are left out. Its PAW file is pslibrary's, regenerated with an added f projector that was set by agreement with VASP.", "r²SCAN puts Cu's and Ag's filled d levels too high, so such a compound's gap is typically 0.6 to 1.1 eV too narrow, and can close.", "The ground state's values with spin–orbit coupling are our DFT code's without it, plus the changes that VASP finds in r²SCAN, since our DFT code can't add it with our PAW files that hold 4f electrons in the core."], "caution": "Some of these results are doubtful; see the notes after them.", "values": {"host_band_gap_eV": 2.48, "stable_charges": [1, -1], "transition_levels": [{"charges": "+1/-1", "above_valence_band_eV": 2.09, "below_conduction_band_eV": 0.4}]}, "structure": {"cell": {"a": 9.634, "c": 6.234}, "sites": [["Er", "6c", 0.1553, 0.3604, 0], ["Cu", "2a", 0, 0, 0.1217], ["Sn", "2b", "1/3", "2/3", 0.4358], ["S", "2b", "1/3", "2/3", 0.8182], ["S", "6c", 0.0817, 0.5592, 0.2521], ["S", "6c", 0.1191, 0.2628, 0.5859]], "relaxed_in": "r²SCAN", "starting_structure": "a calculated one from the Materials Project"}, "ground_state": {"method": "r²SCAN", "program": "our DFT code", "energy_above_hull_meV_per_atom": 31, "magnetic_order_without_4f_moments": "none"}, "notes_on_the_results": {"notes": ["VASP then ran HSE06 on four of the defect's structures and on the perfect cell, with the atoms held. Those are the states that were stable in r²SCAN or might become so, and the hybrid hasn't tested any other charge. The valence-band top is the perfect cell's highest level, moved by r²SCAN's step from its k-point to the true top, and the gap of 2.5 eV is HSE06's by our DFT code. These values leave out spin–orbit coupling, which narrows the ground state's gap by 0.02 eV. The 4f electrons of Er are held in the core, so any band edge, level or trapping that they would bring is left out.", "As the Fermi level rises through the gap, the defect's charge goes from +1 to −1. (+1/−1) lies 2.09 eV above the valence-band top and 0.40 eV below the conduction-band bottom. It takes more than one electron at once (negative U), and there the charge 0 lies 0.15 eV higher.", "Counting from the valence-band top, the study from r²SCAN's energies, in the same gap, has (+1/−1) at 2.07 eV.", "At a charge of +1, it has 6 S at 2.43 to 2.87 Å and 1 Cu at 2.65 Å, where Cu had 3 S at 2.21 Å, and lies 1.0 Å off the site. At a charge of −1, it has 6 S at 2.43 to 2.80 Å and 1 Cu at 2.69 Å, where Cu had 3 S at 2.21 Å, and lies 1.1 Å off the site.", "HSE06 often makes so wide a gap too narrow, by a few tenths of an eV or, in the widest, by over 2 eV, so levels may lie further from one edge or both than is given, and one just inside the true gap may be missed."], "on_the_method": {"known_error": "Twenty donors' levels were 0.13 eV from measured ones on average, but the eight deeper than 0.1 eV were 0.3 off and the worst 1.2."}}, "run_times": {"this_property": ["Our DFT code, r²SCAN single point (24 atoms, 36 k-points): 29 s on 4 vCPUs (Intel Xeon).", "Our DFT code, HSE06 single point with band energies (24 atoms, 36 k-points, bands at 2 k-points): 4.6 min on 16 vCPUs (AMD EPYC).", "Our DFT code, r²SCAN single point with band energies (24 atoms, 45 k-points, bands at 4 k-points): 57 s on 4 vCPUs (Intel Xeon).", "Our DFT code, r²SCAN DFPT Γ-point phonons, permittivity and Born charges with their ground state (24 atoms, 45 k-points, 288-point k-mesh for the field's response in a reduced basis): 19 min on 16 vCPUs (AMD EPYC).", "pydefect, finite-size charge corrections, 14 runs: 2 to 3 s each on 4 vCPUs (AMD EPYC), summing to 32 s.", "Its runs, timed or not, include those on the perfect crystal, and the semilocal search for the defect's structures."]}}